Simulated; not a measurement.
{"material": "amorphous Si₀.₈Pr₀.₂O₁.₉ on GaN", "family": "amorphous insulators on GaN and silicon carbide", "design": {"channel": "GaN", "host": "Si", "guest": "Pr", "share": 0.2, "nitrogen": 0}, "what": "one periodic stack of amorphous Si₀.₈Pr₀.₂O₁.₉ and GaN(0001), with two interfaces", "formula": "Ga120Pr8H18N120O85Si32", "method": "Quenched from the melt with the learned potential PET-MAD, and partly relaxed in r²SCAN (our DFT code) with the channel's inner planes held. The barriers use this stack's line-up, HSE06 edges for the channel, and dielectric-dependent PBE0 edges for the vibrating glass. The channel is two mirrored halves, whose backs are capped with hydrogen and face each other across a gap.", "check_against_measurements": {"summary": "Barriers for holes were compared with 18 photoemission values from three groups, mostly of simple oxides on GaN. A change of insulator within one group's values was 0.63 eV off, against 1.03 eV for predicting no change, but among the metal oxides alone it was hardly better than predicting no change. Barriers for electrons failed the same check (1.6 eV off, no better than no change), and oxynitrides, the interface's own dipole and the other properties are unchecked.", "properties": {"barrier for holes": {"bar": "missed, with an error in a change of 0.63 eV, where 0.5 was allowed and predicting no change gives 1.03", "least_change_taken_as_resolved": "0.65 eV"}}, "failed": {"barrier for electrons": "an error in a change of 1.63 eV, against a bar of 0.50 and 1.60 for predicting no change"}}, "known_limit": "Against 12 measured cases on GaN and SiC, ten of this method's conduction edges were within about 0.8 eV, as often high as low. MgO's was about 3 eV too low, and that of an oxide of Al and Ti 1.5 eV too high. So a change in the barrier for electrons between insulators was no better than predicting none. Where our DFT code holds a lanthanide's 4f shell in the core, it uses pslibrary's PAW files with an added f projector. That projector was set by agreement with VASP, so a repeat in VASP isn't wholly independent.", "caveats": ["The learned potential treated Pr as La. DFT has Pr with its 4f shell in the core, so the edges leave out any 4f levels.", "By our own rule, a cell is partly crystallised if its cations' strongest Bragg peak is over half a perfect crystal's. Glassy ones have 0.15 to 0.4 of it, and some lie between.", "The hybrid's gaps of these glasses can miss those of real films by about 2 eV either way. Silica's is 9.9 eV against a measured 8.9 (Afanas'ev and Stesmans, 2000), and MgO's barriers on GaN are 2.3 eV for holes and 0.1 for electrons, against a measured 1.2 and 2.8 (Supardan and colleagues, 2019)."], "against_photoemission": "This very pair wasn't compared. In the check's SiO₂ on GaN, the barrier for holes is within 0.1 eV of the median of 2 series of measurements (whose values span 1.2 eV). This design may miss by another amount.", "quench_ps": 13.8, "partly_crystallised": false, "strongest_bragg_peak_of_the_cations": 0.239, "barriers_ev": {"electrons": 3.021, "holes": 1.895}, "r2scan_gap_at_one_k_point_ev": 2.065, "largest_force_left_ev_angstrom": 0.134, "structure_from_learned_potential": {"lattice_angstrom": [[9.567, 5.524, 0.0], [-9.567, 5.524, 0.0], [0.0, 0.0, 48.617]], "sites_fractional": [["Ga", 0.9953, 0.4966, 0.5807], ["Ga", 0.1605, 0.8321, 0.5762], ["Ga", 0.9963, 0.9975, 0.5771], ["Ga", 0.1709, 0.3298, 0.5747], ["Ga", 0.3032, 0.6435, 0.5777], ["Ga", 0.3273, 0.1624, 0.5756], ["Ga", 0.5011, 0.5103, 0.5756], ["Ga", 0.6618, 0.8339, 0.5785], ["Ga", 0.4984, 0.9965, 0.5713], ["Ga", 0.6598, 0.3347, 0.5763], ["Ga", 0.8325, 0.6667, 0.578], ["Ga", 0.8535, 0.1798, 0.582], ["N", 0.1558, 0.6675, 0.5634], ["N", 0.3331, 0.9993, 0.5631], ["N", 0.1628, 0.1609, 0.5624], ["N", 0.3328, 0.5, 0.5624], ["N", 0.4857, 0.8217, 0.5655], ["N", 0.4915, 0.3341, 0.564], ["N", 0.6694, 0.6726, 0.564], ["N", 0.8294, 0.0034, 0.5665], ["N", 0.6705, 0.167, 0.5676], ["N", 0.8282, 0.4984, 0.5635], ["N", 0.9942, 0.8312, 0.5632], ["N", 0.0025, 0.3351, 0.563], ["Ga", 0.1645, 0.666, 0.5238], ["Ga", 0.3317, 0.9995, 0.5227], ["Ga", 0.1657, 0.1658, 0.523], ["Ga", 0.3331, 0.5001, 0.5228], ["Ga", 0.4979, 0.8295, 0.5239], ["Ga", 0.4988, 0.3337, 0.5236], ["Ga", 0.6684, 0.6678, 0.5238], ["Ga", 0.8333, 0.0015, 0.525], ["Ga", 0.6702, 0.1688, 0.5242], ["Ga", 0.8345, 0.5011, 0.5241], ["Ga", 0.9985, 0.8325, 0.5236], ["Ga", 0.9996, 0.3342, 0.5239], ["N", 0.0, 0.5, 0.5105], ["N", 0.1667, 0.8333, 0.5105], ["N", 0.0, 0.0, 0.5105], ["N", 0.1667, 0.3333, 0.5105], ["N", 0.3333, 0.6667, 0.5105], ["N", 0.3333, 0.1667, 0.5105], ["N", 0.5, 0.5, 0.5105], ["N", 0.6667, 0.8333, 0.5105], ["N", 0.5, 0.0, 0.5105], ["N", 0.6667, 0.3333, 0.5105], ["N", 0.8333, 0.6667, 0.5105], ["N", 0.8333, 0.1667, 0.5105], ["Ga", 0.0, 0.5, 0.4703], ["Ga", 0.1667, 0.8333, 0.4703], ["Ga", 0.0, 0.0, 0.4703], ["Ga", 0.1667, 0.3333, 0.4703], ["Ga", 0.3333, 0.6667, 0.4703], ["Ga", 0.3333, 0.1667, 0.4703], ["Ga", 0.5, 0.5, 0.4703], ["Ga", 0.6667, 0.8333, 0.4703], ["Ga", 0.5, 0.0, 0.4703], ["Ga", 0.6667, 0.3333, 0.4703], ["Ga", 0.8333, 0.6667, 0.4703], ["Ga", 0.8333, 0.1667, 0.4703], ["N", 0.1667, 0.6667, 0.4571], ["N", 0.3333, 1.0, 0.4571], ["N", 0.1667, 0.1667, 0.4571], ["N", 0.3333, 0.5, 0.4571], ["N", 0.5, 0.8333, 0.4571], ["N", 0.5, 0.3333, 0.4571], ["N", 0.6667, 0.6667, 0.4571], ["N", 0.8333, 1.0, 0.4571], ["N", 0.6667, 0.1667, 0.4571], ["N", 0.8333, 0.5, 0.4571], ["N", 0.0, 0.8333, 0.4571], ["N", 1.0, 0.3333, 0.4571], ["Ga", 0.1667, 0.6667, 0.4169], ["Ga", 0.3333, 1.0, 0.4169], ["Ga", 0.1667, 0.1667, 0.4169], ["Ga", 0.3333, 0.5, 0.4169], ["Ga", 0.5, 0.8333, 0.4169], ["Ga", 0.5, 0.3333, 0.4169], ["Ga", 0.6667, 0.6667, 0.4169], ["Ga", 0.8333, 1.0, 0.4169], ["Ga", 0.6667, 0.1667, 0.4169], ["Ga", 0.8333, 0.5, 0.4169], ["Ga", 0.0, 0.8333, 0.4169], ["Ga", 1.0, 0.3333, 0.4169], ["N", 0.0, 0.5, 0.4037], ["N", 0.1667, 0.8333, 0.4037], ["N", 0.0, 0.0, 0.4037], ["N", 0.1667, 0.3333, 0.4037], ["N", 0.3333, 0.6667, 0.4037], ["N", 0.3333, 0.1667, 0.4037], ["N", 0.5, 0.5, 0.4037], ["N", 0.6667, 0.8333, 0.4037], ["N", 0.5, 0.0, 0.4037], ["N", 0.6667, 0.3333, 0.4037], ["N", 0.8333, 0.6667, 0.4037], ["N", 0.8333, 0.1667, 0.4037], ["Ga", 0.0, 0.5, 0.3634], ["Ga", 0.1667, 0.8333, 0.3634], ["Ga", 0.0, 0.0, 0.3634], ["Ga", 0.1667, 0.3333, 0.3634], ["Ga", 0.3333, 0.6667, 0.3634], ["Ga", 0.3333, 0.1667, 0.3634], ["Ga", 0.5, 0.5, 0.3634], ["Ga", 0.6667, 0.8333, 0.3634], ["Ga", 0.5, 0.0, 0.3634], ["Ga", 0.6667, 0.3333, 0.3634], ["Ga", 0.8333, 0.6667, 0.3634], ["Ga", 0.8333, 0.1667, 0.3634], ["N", 0.1667, 0.6667, 0.3503], ["N", 0.3333, 1.0, 0.3503], ["N", 0.1667, 0.1667, 0.3503], ["N", 0.3333, 0.5, 0.3503], ["N", 0.5, 0.8333, 0.3503], ["N", 0.5, 0.3333, 0.3503], ["N", 0.6667, 0.6667, 0.3503], ["N", 0.8333, 1.0, 0.3503], ["N", 0.6667, 0.1667, 0.3503], ["N", 0.8333, 0.5, 0.3503], ["N", 0.0, 0.8333, 0.3503], ["N", 1.0, 0.3333, 0.3503], ["H", 0.3333, 1.0, 0.3293], ["H", 0.1667, 0.1667, 0.3293], ["H", 0.3333, 0.5, 0.3293], ["H", 0.5, 0.8333, 0.3293], ["H", 0.6667, 0.6667, 0.3293], ["H", 0.6667, 0.1667, 0.3293], ["H", 0.8333, 0.5, 0.3293], ["H", 0.0, 0.8333, 0.3293], ["H", 1.0, 0.3333, 0.3293], ["Ga", 0.0005, 0.4977, 0.0018], ["Ga", 0.1706, 0.8321, 0.9984], ["Ga", 0.0153, 0.0024, 0.9996], ["Ga", 0.1705, 0.3365, 0.9996], ["Ga", 0.3376, 0.6702, 0.0001], ["Ga", 0.3418, 0.17, 0.0005], ["Ga", 0.5034, 0.4991, 0.0006], ["Ga", 0.6709, 0.8329, 0.0019], ["Ga", 0.5039, 0.0005, 0.0072], ["Ga", 0.6691, 0.3325, 0.9966], ["Ga", 0.838, 0.6673, 0.9974], ["Ga", 0.8406, 0.1663, 0.0011], ["N", 0.1696, 0.6675, 0.0127], ["N", 0.3361, 0.9989, 0.0139], ["N", 0.1742, 0.1711, 0.013], ["N", 0.337, 0.5034, 0.0128], ["N", 0.506, 0.8347, 0.0151], ["N", 0.5054, 0.3335, 0.0135], ["N", 0.6722, 0.667, 0.0127], ["N", 0.8428, 0.9986, 0.0123], ["N", 0.6732, 0.167, 0.0131], ["N", 0.8324, 0.5003, 0.0122], ["N", 0.0038, 0.8318, 0.0126], ["N", 0.0032, 0.3318, 0.0151], ["Ga", 0.167, 0.6672, 0.0531], ["Ga", 0.3317, 0.9996, 0.0541], ["Ga", 0.1675, 0.1677, 0.0532], ["Ga", 0.3336, 0.5, 0.0531], ["Ga", 0.5004, 0.8321, 0.0549], ["Ga", 0.5011, 0.3332, 0.0531], ["Ga", 0.668, 0.666, 0.0531], ["Ga", 0.8353, 0.0001, 0.0532], ["Ga", 0.6694, 0.1694, 0.0538], ["Ga", 0.8323, 0.5002, 0.0525], ["Ga", 0.9998, 0.8324, 0.0528], ["Ga", 0.001, 0.3334, 0.0541], ["N", 0.0, 0.5, 0.0666], ["N", 0.1667, 0.8333, 0.0666], ["N", 0.0, 0.0, 0.0666], ["N", 0.1667, 0.3333, 0.0666], ["N", 0.3333, 0.6667, 0.0666], ["N", 0.3333, 0.1667, 0.0666], ["N", 0.5, 0.5, 0.0666], ["N", 0.6667, 0.8333, 0.0666], ["N", 0.5, 0.0, 0.0666], ["N", 0.6667, 0.3333, 0.0666], ["N", 0.8333, 0.6667, 0.0666], ["N", 0.8333, 0.1667, 0.0666], ["Ga", 0.0, 0.5, 0.1068], ["Ga", 0.1667, 0.8333, 0.1068], ["Ga", 0.0, 0.0, 0.1068], ["Ga", 0.1667, 0.3333, 0.1068], ["Ga", 0.3333, 0.6667, 0.1068], ["Ga", 0.3333, 0.1667, 0.1068], ["Ga", 0.5, 0.5, 0.1068], ["Ga", 0.6667, 0.8333, 0.1068], ["Ga", 0.5, 0.0, 0.1068], ["Ga", 0.6667, 0.3333, 0.1068], ["Ga", 0.8333, 0.6667, 0.1068], ["Ga", 0.8333, 0.1667, 0.1068], ["N", 0.1667, 0.6667, 0.12], ["N", 0.3333, 1.0, 0.12], ["N", 0.1667, 0.1667, 0.12], ["N", 0.3333, 0.5, 0.12], ["N", 0.5, 0.8333, 0.12], ["N", 0.5, 0.3333, 0.12], ["N", 0.6667, 0.6667, 0.12], ["N", 0.8333, 1.0, 0.12], ["N", 0.6667, 0.1667, 0.12], ["N", 0.8333, 0.5, 0.12], ["N", 0.0, 0.8333, 0.12], ["N", 1.0, 0.3333, 0.12], ["Ga", 0.1667, 0.6667, 0.1603], ["Ga", 0.3333, 1.0, 0.1603], ["Ga", 0.1667, 0.1667, 0.1603], ["Ga", 0.3333, 0.5, 0.1603], ["Ga", 0.5, 0.8333, 0.1603], ["Ga", 0.5, 0.3333, 0.1603], ["Ga", 0.6667, 0.6667, 0.1603], ["Ga", 0.8333, 1.0, 0.1603], ["Ga", 0.6667, 0.1667, 0.1603], ["Ga", 0.8333, 0.5, 0.1603], ["Ga", 0.0, 0.8333, 0.1603], ["Ga", 1.0, 0.3333, 0.1603], ["N", 0.0, 0.5, 0.1734], ["N", 0.1667, 0.8333, 0.1734], ["N", 0.0, 0.0, 0.1734], ["N", 0.1667, 0.3333, 0.1734], ["N", 0.3333, 0.6667, 0.1734], ["N", 0.3333, 0.1667, 0.1734], ["N", 0.5, 0.5, 0.1734], ["N", 0.6667, 0.8333, 0.1734], ["N", 0.5, 0.0, 0.1734], ["N", 0.6667, 0.3333, 0.1734], ["N", 0.8333, 0.6667, 0.1734], ["N", 0.8333, 0.1667, 0.1734], ["Ga", 0.0, 0.5, 0.2137], ["Ga", 0.1667, 0.8333, 0.2137], ["Ga", 0.0, 0.0, 0.2137], ["Ga", 0.1667, 0.3333, 0.2137], ["Ga", 0.3333, 0.6667, 0.2137], ["Ga", 0.3333, 0.1667, 0.2137], ["Ga", 0.5, 0.5, 0.2137], ["Ga", 0.6667, 0.8333, 0.2137], ["Ga", 0.5, 0.0, 0.2137], ["Ga", 0.6667, 0.3333, 0.2137], ["Ga", 0.8333, 0.6667, 0.2137], ["Ga", 0.8333, 0.1667, 0.2137], ["N", 0.1667, 0.6667, 0.2269], ["N", 0.3333, 1.0, 0.2269], ["N", 0.1667, 0.1667, 0.2269], ["N", 0.3333, 0.5, 0.2269], ["N", 0.5, 0.8333, 0.2269], ["N", 0.5, 0.3333, 0.2269], ["N", 0.6667, 0.6667, 0.2269], ["N", 0.8333, 1.0, 0.2269], ["N", 0.6667, 0.1667, 0.2269], ["N", 0.8333, 0.5, 0.2269], ["N", 0.0, 0.8333, 0.2269], ["N", 1.0, 0.3333, 0.2269], ["H", 0.3333, 1.0, 0.2478], ["H", 0.1667, 0.1667, 0.2478], ["H", 0.3333, 0.5, 0.2478], ["H", 0.5, 0.8333, 0.2478], ["H", 0.6667, 0.6667, 0.2478], ["H", 0.6667, 0.1667, 0.2478], ["H", 0.8333, 0.5, 0.2478], ["H", 0.0, 0.8333, 0.2478], ["H", 1.0, 0.3333, 0.2478], ["O", 0.7415, 0.251, 0.8422], ["O", 0.1542, 0.5156, 0.6041], ["O", 0.2034, 0.1473, 0.8409], ["O", 0.418, 0.866, 0.8391], ["O", 0.0089, 0.1078, 0.7063], ["Si", 0.4437, 0.9345, 0.8085], ["O", 0.7938, 0.6224, 0.8611], ["O", 0.9702, 0.331, 0.9208], ["O", 0.0275, 0.9953, 0.6136], ["Si", 0.8847, 0.8835, 0.8225], ["Si", 0.8305, 0.6324, 0.9283], ["Si", 0.7281, 0.3051, 0.7604], ["O", 0.7613, 0.9213, 0.8175], ["O", 0.4646, 0.6475, 0.8358], ["Si", 0.8686, 0.5787, 0.7286], ["O", 0.0073, 0.977, 0.8006], ["Si", 0.7147, 0.9702, 0.7898], ["Pr", 0.4148, 0.3469, 0.6389], ["Si", 0.3912, 0.7758, 0.7119], ["O", 0.328, 0.6434, 0.6902], ["O", 0.5638, 0.2389, 0.7663], ["Si", 0.5094, 0.5169, 0.9317], ["O", 0.643, 0.2945, 0.9609], ["O", 0.0555, 0.008, 0.9605], ["O", 0.4083, 0.3945, 0.6834], ["O", 0.2363, 0.9391, 0.7605], ["O", 0.8208, 0.6428, 0.6165], ["Si", 0.0924, 0.4627, 0.8523], ["O", 0.4084, 0.3798, 0.9149], ["Si", 0.0137, 0.1022, 0.7819], ["O", 0.1477, 0.6778, 0.6616], ["O", 0.4916, 0.4347, 0.7337], ["O", 0.3101, 0.1302, 0.614], ["O", 0.4557, 0.5962, 0.7838], ["O", 0.7958, 0.474, 0.7542], ["Si", 0.2472, 0.6116, 0.6603], ["O", 0.1108, 0.1184, 0.7554], ["O", 0.6099, 0.0227, 0.8003], ["O", 0.595, 0.6694, 0.6609], ["O", 0.7388, 0.8948, 0.8977], ["O", 0.4954, 0.5512, 0.6132], ["O", 0.1513, 0.4402, 0.6549], ["Si", 0.1866, 0.2722, 0.8296], ["O", 0.8059, 0.485, 0.8178], ["Si", 0.5328, 0.6912, 0.6329], ["Pr", 0.8623, 0.9761, 0.9349], ["Si", 0.7548, 0.5856, 0.8288], ["O", 0.2277, 0.6161, 0.853], ["O", 0.035, 0.6871, 0.7352], ["O", 0.1438, 0.3481, 0.8531], ["O", 0.7585, 0.2224, 0.7367], ["O", 0.9016, 0.4572, 0.6153], ["Si", 0.6548, 0.1915, 0.8706], ["O", 0.4664, 0.7696, 0.8813], ["O", 0.6255, 0.8461, 0.7676], ["O", 0.393, 0.6889, 0.7399], ["Si", 0.1224, 0.0852, 0.7214], ["Si", 0.5103, 0.7816, 0.946], ["O", 0.8739, 0.1727, 0.9631], ["O", 0.6462, 0.0444, 0.8767], ["O", 0.6592, 0.8433, 0.9636], ["O", 0.8531, 0.6933, 0.9592], ["Si", 0.1626, 0.9909, 0.6251], ["O", 0.377, 0.7356, 0.9648], ["O", 0.0968, 0.9256, 0.7159], ["O", 0.5013, 0.485, 0.964], ["Si", 0.9991, 0.3332, 0.9537], ["Si", 0.7302, 0.3633, 0.6846], ["Pr", 0.5014, 0.2435, 0.9253], ["Si", 0.4589, 0.7312, 0.7703], ["O", 0.6327, 0.8295, 0.6155], ["O", 0.9018, 0.5411, 0.919], ["O", 0.6652, 0.5426, 0.9215], ["O", 0.5468, 0.915, 0.9255], ["O", 0.2104, 0.3235, 0.6134], ["O", 0.7511, 0.2366, 0.676], ["O", 0.9463, 0.2418, 0.6168], ["Si", 0.1671, 0.8476, 0.7341], ["O", 0.8, 0.6658, 0.7156], ["O", 0.1626, 0.8518, 0.6135], ["O", 0.2318, 0.0291, 0.916], ["O", 0.1828, 0.8614, 0.9615], ["O", 0.7412, 0.299, 0.8961], ["O", 0.3299, 0.1392, 0.9633], ["Si", 0.4407, 0.3227, 0.7095], ["O", 0.9821, 0.4589, 0.9655], ["O", 0.9234, 0.8937, 0.8549], ["O", 0.4984, 0.6562, 0.927], ["O", 0.8586, 0.0699, 0.7728], ["Pr", 0.0065, 0.7563, 0.6689], ["O", 0.5011, 0.1697, 0.874], ["Si", 0.3923, 0.7206, 0.8522], ["O", 0.2866, 0.8375, 0.7153], ["Pr", 0.7858, 0.1, 0.7048], ["O", 0.9931, 0.4591, 0.8765], ["O", 0.6277, 0.364, 0.6131], ["O", 0.0848, 0.2343, 0.8023], ["Pr", 0.2645, 0.0087, 0.8637], ["O", 0.8333, 0.7284, 0.8115], ["O", 0.5712, 0.3022, 0.6977], ["Si", 0.9265, 0.767, 0.8735], ["Si", 0.903, 0.4115, 0.9042], ["O", 0.0783, 0.7901, 0.8684], ["O", 0.5546, 0.8762, 0.7053], ["O", 0.1446, 0.3425, 0.9624], ["Si", 0.1001, 0.3739, 0.6241], ["O", 0.3784, 0.6796, 0.638], ["O", 0.3821, 0.7984, 0.7877], ["O", 0.0029, 0.428, 0.8243], ["O", 0.8628, 0.4775, 0.7032], ["Pr", 0.5762, 0.6361, 0.7069], ["Si", 0.7798, 0.4839, 0.6255], ["Si", 0.1972, 0.0027, 0.9485], ["O", 0.1535, 0.9791, 0.6579], ["Pr", 0.3503, 0.1613, 0.7779], ["O", 0.3737, 0.029, 0.8119], ["Si", 0.8377, 0.3597, 0.8183], ["Si", 0.4634, 0.5382, 0.814], ["O", 0.2958, 0.1795, 0.7184], ["Si", 0.6009, 0.9048, 0.8942], ["O", 0.8075, 0.2938, 0.7882], ["O", 0.5921, 0.5156, 0.8211], ["O", 0.898, 0.7711, 0.9071], ["O", 0.3348, 0.3815, 0.8151], ["O", 0.7467, 0.4713, 0.6588]]}, "structure_after_r2scan": {"lattice_angstrom": [[9.567, 5.524, 0.0], [-9.567, 5.524, 0.0], [0.0, 0.0, 48.617]], "sites_fractional": [["Ga", 0.9976, 0.4975, 0.5807], ["Ga", 0.1623, 0.8332, 0.5762], ["Ga", 0.9981, 0.9982, 0.5773], ["Ga", 0.1727, 0.331, 0.575], ["Ga", 0.3053, 0.6452, 0.5778], ["Ga", 0.328, 0.1626, 0.5765], ["Ga", 0.5023, 0.5114, 0.5758], ["Ga", 0.6635, 0.8347, 0.5788], ["Ga", 0.4995, 0.9975, 0.5719], ["Ga", 0.6611, 0.3362, 0.5768], ["Ga", 0.8342, 0.6673, 0.5782], ["Ga", 0.8557, 0.1814, 0.582], ["N", 0.1575, 0.6684, 0.5632], ["N", 0.335, 0.0012, 0.5631], ["N", 0.1645, 0.1621, 0.5626], ["N", 0.3343, 0.5013, 0.5624], ["N", 0.4876, 0.8232, 0.5656], ["N", 0.4922, 0.3348, 0.5644], ["N", 0.6709, 0.6736, 0.5641], ["N", 0.831, 0.0042, 0.5665], ["N", 0.6719, 0.1684, 0.5676], ["N", 0.8291, 0.4991, 0.5635], ["N", 0.9955, 0.8319, 0.5632], ["N", 0.0049, 0.3367, 0.5629], ["Ga", 0.1645, 0.666, 0.5238], ["Ga", 0.332, 0.9999, 0.5229], ["Ga", 0.166, 0.166, 0.5232], ["Ga", 0.3332, 0.5002, 0.523], ["Ga", 0.4979, 0.8296, 0.5241], ["Ga", 0.4986, 0.3337, 0.5239], ["Ga", 0.6687, 0.668, 0.524], ["Ga", 0.8335, 0.0016, 0.5252], ["Ga", 0.6704, 0.1691, 0.5244], ["Ga", 0.8344, 0.5013, 0.5242], ["Ga", 0.9985, 0.8325, 0.5238], ["Ga", 0.0001, 0.3344, 0.5239], ["N", 0.0, 0.5, 0.5105], ["N", 0.1667, 0.8333, 0.5105], ["N", 0.0, 0.0, 0.5105], ["N", 0.1667, 0.3333, 0.5105], ["N", 0.3333, 0.6667, 0.5105], ["N", 0.3333, 0.1667, 0.5105], ["N", 0.5, 0.5, 0.5105], ["N", 0.6667, 0.8333, 0.5105], ["N", 0.5, 0.0, 0.5105], ["N", 0.6667, 0.3333, 0.5105], ["N", 0.8333, 0.6667, 0.5105], ["N", 0.8333, 0.1667, 0.5105], ["Ga", 0.0, 0.5, 0.4703], ["Ga", 0.1667, 0.8333, 0.4703], ["Ga", 0.0, 0.0, 0.4703], ["Ga", 0.1667, 0.3333, 0.4703], ["Ga", 0.3333, 0.6667, 0.4703], ["Ga", 0.3333, 0.1667, 0.4703], ["Ga", 0.5, 0.5, 0.4703], ["Ga", 0.6667, 0.8333, 0.4703], ["Ga", 0.5, 0.0, 0.4703], ["Ga", 0.6667, 0.3333, 0.4703], ["Ga", 0.8333, 0.6667, 0.4703], ["Ga", 0.8333, 0.1667, 0.4703], ["N", 0.1667, 0.6667, 0.4571], ["N", 0.3333, 1.0, 0.4571], ["N", 0.1667, 0.1667, 0.4571], ["N", 0.3333, 0.5, 0.4571], ["N", 0.5, 0.8333, 0.4571], ["N", 0.5, 0.3333, 0.4571], ["N", 0.6667, 0.6667, 0.4571], ["N", 0.8333, 1.0, 0.4571], ["N", 0.6667, 0.1667, 0.4571], ["N", 0.8333, 0.5, 0.4571], ["N", 0.0, 0.8333, 0.4571], ["N", 1.0, 0.3333, 0.4571], ["Ga", 0.1667, 0.6667, 0.4169], ["Ga", 0.3333, 1.0, 0.4169], ["Ga", 0.1667, 0.1667, 0.4169], ["Ga", 0.3333, 0.5, 0.4169], ["Ga", 0.5, 0.8333, 0.4169], ["Ga", 0.5, 0.3333, 0.4169], ["Ga", 0.6667, 0.6667, 0.4169], ["Ga", 0.8333, 1.0, 0.4169], ["Ga", 0.6667, 0.1667, 0.4169], ["Ga", 0.8333, 0.5, 0.4169], ["Ga", 0.0, 0.8333, 0.4169], ["Ga", 1.0, 0.3333, 0.4169], ["N", 0.0, 0.5, 0.4037], ["N", 0.1667, 0.8333, 0.4037], ["N", 0.0, 0.0, 0.4037], ["N", 0.1667, 0.3333, 0.4037], ["N", 0.3333, 0.6667, 0.4037], ["N", 0.3333, 0.1667, 0.4037], ["N", 0.5, 0.5, 0.4037], ["N", 0.6667, 0.8333, 0.4037], ["N", 0.5, 0.0, 0.4037], ["N", 0.6667, 0.3333, 0.4037], ["N", 0.8333, 0.6667, 0.4037], ["N", 0.8333, 0.1667, 0.4037], ["Ga", 0.0, 0.5, 0.3634], ["Ga", 0.1667, 0.8333, 0.3634], ["Ga", 0.0, 0.0, 0.3634], ["Ga", 0.1667, 0.3333, 0.3634], ["Ga", 0.3333, 0.6667, 0.3634], ["Ga", 0.3333, 0.1667, 0.3634], ["Ga", 0.5, 0.5, 0.3634], ["Ga", 0.6667, 0.8333, 0.3634], ["Ga", 0.5, 0.0, 0.3634], ["Ga", 0.6667, 0.3333, 0.3634], ["Ga", 0.8333, 0.6667, 0.3634], ["Ga", 0.8333, 0.1667, 0.3634], ["N", 0.1667, 0.6667, 0.3503], ["N", 0.3333, 1.0, 0.3503], ["N", 0.1667, 0.1667, 0.3503], ["N", 0.3333, 0.5, 0.3503], ["N", 0.5, 0.8333, 0.3503], ["N", 0.5, 0.3333, 0.3503], ["N", 0.6667, 0.6667, 0.3503], ["N", 0.8333, 1.0, 0.3503], ["N", 0.6667, 0.1667, 0.3503], ["N", 0.8333, 0.5, 0.3503], ["N", 0.0, 0.8333, 0.3503], ["N", 1.0, 0.3333, 0.3503], ["H", 0.3333, 1.0, 0.3293], ["H", 0.1667, 0.1667, 0.3293], ["H", 0.3333, 0.5, 0.3293], ["H", 0.5, 0.8333, 0.3293], ["H", 0.6667, 0.6667, 0.3293], ["H", 0.6667, 0.1667, 0.3293], ["H", 0.8333, 0.5, 0.3293], ["H", 0.0, 0.8333, 0.3293], ["H", 1.0, 0.3333, 0.3293], ["Ga", 0.9979, 0.4955, 0.0017], ["Ga", 0.1692, 0.8316, 0.9982], ["Ga", 0.0135, 0.0014, 0.9989], ["Ga", 0.1691, 0.3361, 0.9992], ["Ga", 0.3356, 0.6689, 0.0001], ["Ga", 0.3403, 0.1696, 1.0], ["Ga", 0.5011, 0.4981, 0.0008], ["Ga", 0.6678, 0.8316, 0.0021], ["Ga", 0.5029, 0.001, 0.0064], ["Ga", 0.6665, 0.3305, 0.9962], ["Ga", 0.8356, 0.6664, 0.9977], ["Ga", 0.839, 0.1647, 0.0008], ["N", 0.1674, 0.6663, 0.0125], ["N", 0.3349, 0.9988, 0.0137], ["N", 0.1723, 0.17, 0.0126], ["N", 0.3347, 0.5024, 0.013], ["N", 0.5035, 0.8344, 0.0149], ["N", 0.5034, 0.3327, 0.0134], ["N", 0.6701, 0.6662, 0.0129], ["N", 0.8412, 0.9969, 0.0121], ["N", 0.6728, 0.1664, 0.013], ["N", 0.8303, 0.4992, 0.0121], ["N", 0.0026, 0.8315, 0.0124], ["N", 0.0018, 0.3301, 0.015], ["Ga", 0.1667, 0.667, 0.0529], ["Ga", 0.3317, 0.9997, 0.0539], ["Ga", 0.1672, 0.1676, 0.0529], ["Ga", 0.3329, 0.4998, 0.0531], ["Ga", 0.5001, 0.8323, 0.0547], ["Ga", 0.5008, 0.333, 0.053], ["Ga", 0.6677, 0.6658, 0.0531], ["Ga", 0.8354, 0.0001, 0.053], ["Ga", 0.6693, 0.1692, 0.0536], ["Ga", 0.8318, 0.5, 0.0524], ["Ga", 0.9997, 0.8326, 0.0526], ["Ga", 0.0009, 0.3331, 0.054], ["N", 0.0, 0.5, 0.0666], ["N", 0.1667, 0.8333, 0.0666], ["N", 0.0, 0.0, 0.0666], ["N", 0.1667, 0.3333, 0.0666], ["N", 0.3333, 0.6667, 0.0666], ["N", 0.3333, 0.1667, 0.0666], ["N", 0.5, 0.5, 0.0666], ["N", 0.6667, 0.8333, 0.0666], ["N", 0.5, 0.0, 0.0666], ["N", 0.6667, 0.3333, 0.0666], ["N", 0.8333, 0.6667, 0.0666], ["N", 0.8333, 0.1667, 0.0666], ["Ga", 0.0, 0.5, 0.1068], ["Ga", 0.1667, 0.8333, 0.1068], ["Ga", 0.0, 0.0, 0.1068], ["Ga", 0.1667, 0.3333, 0.1068], ["Ga", 0.3333, 0.6667, 0.1068], ["Ga", 0.3333, 0.1667, 0.1068], ["Ga", 0.5, 0.5, 0.1068], ["Ga", 0.6667, 0.8333, 0.1068], ["Ga", 0.5, 0.0, 0.1068], ["Ga", 0.6667, 0.3333, 0.1068], ["Ga", 0.8333, 0.6667, 0.1068], ["Ga", 0.8333, 0.1667, 0.1068], ["N", 0.1667, 0.6667, 0.12], ["N", 0.3333, 1.0, 0.12], ["N", 0.1667, 0.1667, 0.12], ["N", 0.3333, 0.5, 0.12], ["N", 0.5, 0.8333, 0.12], ["N", 0.5, 0.3333, 0.12], ["N", 0.6667, 0.6667, 0.12], ["N", 0.8333, 1.0, 0.12], ["N", 0.6667, 0.1667, 0.12], ["N", 0.8333, 0.5, 0.12], ["N", 0.0, 0.8333, 0.12], ["N", 1.0, 0.3333, 0.12], ["Ga", 0.1667, 0.6667, 0.1603], ["Ga", 0.3333, 1.0, 0.1603], ["Ga", 0.1667, 0.1667, 0.1603], ["Ga", 0.3333, 0.5, 0.1603], ["Ga", 0.5, 0.8333, 0.1603], ["Ga", 0.5, 0.3333, 0.1603], ["Ga", 0.6667, 0.6667, 0.1603], ["Ga", 0.8333, 1.0, 0.1603], ["Ga", 0.6667, 0.1667, 0.1603], ["Ga", 0.8333, 0.5, 0.1603], ["Ga", 0.0, 0.8333, 0.1603], ["Ga", 1.0, 0.3333, 0.1603], ["N", 0.0, 0.5, 0.1734], ["N", 0.1667, 0.8333, 0.1734], ["N", 0.0, 0.0, 0.1734], ["N", 0.1667, 0.3333, 0.1734], ["N", 0.3333, 0.6667, 0.1734], ["N", 0.3333, 0.1667, 0.1734], ["N", 0.5, 0.5, 0.1734], ["N", 0.6667, 0.8333, 0.1734], ["N", 0.5, 0.0, 0.1734], ["N", 0.6667, 0.3333, 0.1734], ["N", 0.8333, 0.6667, 0.1734], ["N", 0.8333, 0.1667, 0.1734], ["Ga", 0.0, 0.5, 0.2137], ["Ga", 0.1667, 0.8333, 0.2137], ["Ga", 0.0, 0.0, 0.2137], ["Ga", 0.1667, 0.3333, 0.2137], ["Ga", 0.3333, 0.6667, 0.2137], ["Ga", 0.3333, 0.1667, 0.2137], ["Ga", 0.5, 0.5, 0.2137], ["Ga", 0.6667, 0.8333, 0.2137], ["Ga", 0.5, 0.0, 0.2137], ["Ga", 0.6667, 0.3333, 0.2137], ["Ga", 0.8333, 0.6667, 0.2137], ["Ga", 0.8333, 0.1667, 0.2137], ["N", 0.1667, 0.6667, 0.2269], ["N", 0.3333, 1.0, 0.2269], ["N", 0.1667, 0.1667, 0.2269], ["N", 0.3333, 0.5, 0.2269], ["N", 0.5, 0.8333, 0.2269], ["N", 0.5, 0.3333, 0.2269], ["N", 0.6667, 0.6667, 0.2269], ["N", 0.8333, 1.0, 0.2269], ["N", 0.6667, 0.1667, 0.2269], ["N", 0.8333, 0.5, 0.2269], ["N", 0.0, 0.8333, 0.2269], ["N", 1.0, 0.3333, 0.2269], ["H", 0.3333, 1.0, 0.2478], ["H", 0.1667, 0.1667, 0.2478], ["H", 0.3333, 0.5, 0.2478], ["H", 0.5, 0.8333, 0.2478], ["H", 0.6667, 0.6667, 0.2478], ["H", 0.6667, 0.1667, 0.2478], ["H", 0.8333, 0.5, 0.2478], ["H", 0.0, 0.8333, 0.2478], ["H", 1.0, 0.3333, 0.2478], ["O", 0.7287, 0.26, 0.8432], ["O", 0.1574, 0.5183, 0.6041], ["O", 0.2019, 0.1461, 0.8391], ["O", 0.3788, 0.8478, 0.8404], ["O", 0.995, 0.0946, 0.7066], ["Si", 0.4222, 0.9208, 0.8098], ["O", 0.7829, 0.6174, 0.8622], ["O", 0.963, 0.3294, 0.9206], ["O", 0.0294, 0.9959, 0.6136], ["Si", 0.8675, 0.8817, 0.8242], ["Si", 0.8193, 0.6269, 0.9289], ["Si", 0.7119, 0.3025, 0.7614], ["O", 0.7611, 0.9422, 0.8211], ["O", 0.4774, 0.6739, 0.835], ["Si", 0.8613, 0.5728, 0.7288], ["O", 0.9874, 0.9635, 0.8009], ["Si", 0.7033, 0.972, 0.7926], ["Pr", 0.4167, 0.3473, 0.639], ["Si", 0.3922, 0.7735, 0.7134], ["O", 0.3316, 0.6445, 0.6911], ["O", 0.5486, 0.2397, 0.7674], ["Si", 0.5, 0.5152, 0.9319], ["O", 0.6318, 0.2859, 0.961], ["O", 0.0507, 0.0052, 0.9595], ["O", 0.4008, 0.3936, 0.6832], ["O", 0.2245, 0.9277, 0.7617], ["O", 0.8225, 0.6428, 0.6165], ["Si", 0.0725, 0.4458, 0.8531], ["O", 0.3951, 0.3803, 0.9152], ["Si", 0.9991, 0.0908, 0.782], ["O", 0.1508, 0.6803, 0.6624], ["O", 0.4889, 0.4332, 0.7331], ["O", 0.3103, 0.1305, 0.615], ["O", 0.4426, 0.5837, 0.7853], ["O", 0.7857, 0.4726, 0.7547], ["Si", 0.25, 0.6146, 0.6611], ["O", 0.0956, 0.1017, 0.7556], ["O", 0.5897, 0.0141, 0.803], ["O", 0.5984, 0.6676, 0.661], ["O", 0.7368, 0.91, 0.896], ["O", 0.4966, 0.5511, 0.6134], ["O", 0.1541, 0.4438, 0.6551], ["Si", 0.1662, 0.2637, 0.831], ["O", 0.7954, 0.4924, 0.8172], ["Si", 0.5349, 0.6904, 0.6334], ["Pr", 0.8497, 0.964, 0.9354], ["Si", 0.7322, 0.5795, 0.8303], ["O", 0.225, 0.5833, 0.8551], ["O", 0.0301, 0.6808, 0.7341], ["O", 0.087, 0.3056, 0.8542], ["O", 0.7409, 0.2176, 0.738], ["O", 0.9009, 0.4552, 0.6147], ["Si", 0.6409, 0.1948, 0.871], ["O", 0.4573, 0.7698, 0.8822], ["O", 0.6174, 0.8393, 0.7721], ["O", 0.3963, 0.6857, 0.741], ["Si", 0.1131, 0.0778, 0.7215], ["Si", 0.505, 0.7807, 0.9456], ["O", 0.8722, 0.1664, 0.9628], ["O", 0.62, 0.0412, 0.8755], ["O", 0.6525, 0.8426, 0.9639], ["O", 0.8431, 0.6911, 0.9596], ["Si", 0.1616, 0.9876, 0.6257], ["O", 0.3711, 0.7293, 0.9645], ["O", 0.0961, 0.9208, 0.7157], ["O", 0.4885, 0.4874, 0.9643], ["Si", 0.994, 0.3286, 0.9533], ["Si", 0.7253, 0.3583, 0.6847], ["Pr", 0.4875, 0.2422, 0.9246], ["Si", 0.4512, 0.7227, 0.7724], ["O", 0.6342, 0.8287, 0.6158], ["O", 0.8932, 0.5381, 0.9199], ["O", 0.6537, 0.5316, 0.9226], ["O", 0.5405, 0.9148, 0.9257], ["O", 0.216, 0.3275, 0.6136], ["O", 0.7438, 0.2302, 0.676], ["O", 0.9529, 0.2454, 0.6162], ["Si", 0.1629, 0.8411, 0.7346], ["O", 0.7991, 0.6637, 0.7145], ["O", 0.1674, 0.8537, 0.6131], ["O", 0.2334, 0.0282, 0.9157], ["O", 0.1798, 0.86, 0.9613], ["O", 0.7284, 0.2936, 0.8976], ["O", 0.3244, 0.1377, 0.9628], ["Si", 0.4332, 0.3207, 0.7091], ["O", 0.9718, 0.4501, 0.9659], ["O", 0.9171, 0.8892, 0.8557], ["O", 0.5024, 0.6608, 0.9263], ["O", 0.8454, 0.0676, 0.7742], ["Pr", 0.0021, 0.7516, 0.6723], ["O", 0.4888, 0.1774, 0.8749], ["Si", 0.3804, 0.7132, 0.8536], ["O", 0.288, 0.8349, 0.7171], ["Pr", 0.7751, 0.0958, 0.7068], ["O", 0.9782, 0.4577, 0.8767], ["O", 0.6285, 0.3651, 0.6137], ["O", 0.0851, 0.2273, 0.8009], ["Pr", 0.2575, 0.0028, 0.8626], ["O", 0.7901, 0.7233, 0.8135], ["O", 0.5636, 0.3009, 0.6961], ["Si", 0.917, 0.7617, 0.8743], ["Si", 0.8916, 0.4075, 0.9048], ["O", 0.0689, 0.7843, 0.8702], ["O", 0.5564, 0.8749, 0.7071], ["O", 0.1416, 0.3431, 0.9621], ["Si", 0.1053, 0.3777, 0.6243], ["O", 0.3818, 0.6811, 0.6388], ["O", 0.3677, 0.7872, 0.7886], ["O", 0.9911, 0.432, 0.8247], ["O", 0.8551, 0.4685, 0.7042], ["Pr", 0.5715, 0.6327, 0.7072], ["Si", 0.7822, 0.4846, 0.6258], ["Si", 0.1931, 0.0003, 0.9479], ["O", 0.1472, 0.9718, 0.6584], ["Pr", 0.3307, 0.1475, 0.7789], ["O", 0.3552, 0.0188, 0.813], ["Si", 0.8253, 0.3653, 0.8187], ["Si", 0.4511, 0.5406, 0.8169], ["O", 0.2861, 0.179, 0.7186], ["Si", 0.593, 0.909, 0.8938], ["O", 0.7907, 0.2912, 0.7894], ["O", 0.5654, 0.4963, 0.8248], ["O", 0.8822, 0.7658, 0.9078], ["O", 0.3067, 0.4051, 0.823], ["O", 0.7548, 0.4733, 0.6591]]}, "definitions": "The barrier for holes is the channel's valence edge less the insulator's, and that for electrons is the insulator's conduction edge less the channel's. By our own rule, the glass's valence edge passes over one filled level for every 20 anions, which in oxides usually puts it 0.2 to 0.7 eV under the highest, and with nitrogen can put it further. Its conduction edge passes over up to as many empty levels that are spread over fewer than ten atoms.", "run_times": ["r²SCAN and HSE06 on the channel's crystal in our DFT code (4 atoms): 11 s on 16 vCPUs (Intel Xeon).", "melt, quench and vibrations of the glass with PET-MAD, 6 runs (116 atoms): 1,604 to 2,336 s each on 4 vCPUs (AMD EPYC).", "r²SCAN relaxation of the glass in our DFT code, 6 runs (116 atoms): 221 to 1,203 s each on 16 vCPUs (Intel Xeon).", "levels of the glass in our DFT code, once with HSE06 and twice with dielectric-dependent PBE0, 6 runs (116 atoms): 194 to 666 s each on 16 vCPUs (AMD EPYC, Intel Xeon).", "melt and quench of the insulator on the channel with PET-MAD, 10 runs (293 atoms): 952 to 1,759 s each on 16 vCPUs (AMD EPYC, Intel Xeon).", "r²SCAN relaxation of the stack in our DFT code, 10 runs (383 atoms): 483 to 1,745 s each on 16 vCPUs (Intel Xeon)."]}